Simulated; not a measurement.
{"formula": "Au7Ga3Sn", "space_group": "C2/m", "property": "optical response and colour of a metal", "method": {"name": "r²SCAN", "program": "dft", "known_error": "In our tests on 21 metals, its reflectance near 633 nm missed the measured one by 4 percentage points in the median, but by 19 to 28 in copper, TiN and AuAl₂, and in an earlier test by 38 in VN."}, "notes": ["The spectrum is that of independent particles, without local fields or spin–orbit coupling. The free electrons' damping isn't calculated, but taken as 0.1 eV. The transitions between bands are smeared by 0.1 eV, and their lifetimes, which would smooth peaks and dips, are left out.", "A reflectance is a flat surface's at normal incidence, and the colour is that of its mirror reflection in daylight. They and ε are means over polarisations. The film is free-standing and has that mean ε, and the sunlight is AM1.5G. The sphere is far smaller than the wavelength, and a value for a range is a mean over photon energy.", "r²SCAN puts the filled d bands of Au too high, so any transitions from them begin too low, in a true metal by some tenths of an eV.", "The lowest plasmon is taken as the first energy at which ε₁ rises through zero with an ε₂ under 2, or under 5 if that zero is sharp. The strongest peak of energy loss can lie far higher. Over 8 eV ε₁ often grazes zero, so the plasmon can be many eV wide, and another zero could have counted. Its energy hasn't been tested against measurement."], "values": {"unscreened_plasma_energy_of_free_electrons_eV": 5.58, "least_unscreened_plasma_energy_over_polarisations_eV": 5.01, "polarisation_of_plasmon_and_onset": "in the direction in which the crystal conducts best", "lowest_plasmon_eV": 10.6, "interband_onset_eV": null, "reflectance_percent": {"450 nm": 68, "550 nm": 68, "633 nm": 68, "650 nm": 68}, "permittivity_at_633_nm": {"ε1": -13, "ε2": 26}, "interband_ε2": {"0.5 eV": 96, "0.75 eV": 63, "1 eV": 47, "1.25 eV": 35, "1.5 eV": 32, "2 eV": 25, "3 eV": 11, "5 eV": 5.2}, "plasmonic_quality_−ε1/ε2_at_633_nm": 0.5, "colour_CIELAB": {"L*": 86, "a*": 0, "b*": 0, "C*": 0}, "sunlight_absorbed_by_an_opaque_piece_percent": 29, "daylight_through_a_10_nm_film_percent": 18, "width_of_hyperbolic_range_eV": 0.0, "absorption_of_a_small_sphere_in_water_um2_per_um3": {"400 to 700 nm": 12, "700 to 1350 nm": 3.7}, "mean_interband_ε2_from_800_to_2500_nm": 50}, "structure": {"cell": {"a": 8.821, "b": 8.11, "c": 6.064, "beta": 101.94}, "sites": [["Au", "2a", 0, 0, 0], ["Au", "4i", 0.2891, 0, 0.7822], ["Au", "8j", 0.2235, 0.3286, 0.7227], ["Ga", "2d", 0, 0.5, 0.5], ["Ga", "4g", 0, 0.3108, 0], ["Sn", "2c", 0, 0, 0.5]], "relaxed_in": "r²SCAN", "starting_structure": "a calculated one from the Alexandria database"}, "ground_state": {"method": "r²SCAN", "program": "dft", "energy_above_hull_meV_per_atom": 109, "magnetic_order": "none"}, "notes_on_the_results": {"notes": ["The free electrons' plasma energy is 5.58 eV (6.2 at 19° from a, 5.4 at 31° from c and 5.0 along b). The plasmon is given for light polarised in the direction in which the crystal conducts best. With the transitions between bands, the lowest plasmon lies at 10.60 eV, where that polarisation's ε₁ rises through zero and ε₂, with the free electrons' part, is 1.6.", "For light polarised in the direction in which the crystal conducts best, the ε₂ of the transitions between bands is already over 1 at 0.3 eV, the lowest energy that is looked at, so no onset is given. A clear window, in which it stays under 1 just above the plasmon, is looked for only where the plasmon lies under 5 eV.", "At 633 nm, depending on the polarisation, the reflectance runs from 63 to 71%, a contrast of 9 points by the unrounded values.", "The absorption of a small sphere of it in water has no strong, clear peak between 0.5 and 5 eV, but rises to 99 μm² per μm³ by 5 eV. The sphere's plasmon needs ε₁ near −3.5 and a small ε₂."]}, "run_times": {"this_property": ["r²SCAN single point with independent-particle optics (11 atoms, 288 k-points, 157 bands, k·p interpolation between the k-points): 87 s on 16 vCPUs (Intel Xeon)."]}}